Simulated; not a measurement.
{"formula": "GeSi7", "space_group": "P-43m", "property": "lattice thermal conductivity", "of": {"temperature_K": 600}, "method": {"name": "the phonons' Boltzmann equation with three-phonon, four-phonon and isotope scattering, and wave-like tunnelling between branches, on forces from r²SCAN", "program": "The DFT code, phono3py 4.13 and FourPhonon 1.3, with our own scripts for the force constants", "known_error": "In our test of r²SCAN near 300 K on 44 crystals that are bonded in three dimensions, it lay typically 13% above single crystals' measured values and 50% above polycrystals', and one in ten was off by a factor of 2."}, "notes": ["Ge and Si are ordered here on sites with like surroundings, over which a real sample may mix them at random. The conductivity is the ordered model's. Scattering by disorder is left out, so the disordered alloy's may be several times lower, above all where it mixes unlike masses.", "The conductivity is a mean over directions, for the perfect lattice as it is at 0 K, whether or not that survives to this temperature.", "The force constants were fitted to the forces in 78 randomly displaced supercells, with Born charges found by perturbation theory with r²SCAN.", "The strongest bonds set the cubic forces' share, which says little of a loosely held atom.", "The carriers' medians are weighted by the heat that each mode carries, and that of the free path needn't be the product of the other two. These medians follow whichever modes still carry the heat, so more scattering can raise them.", "Branches are counted from the lowest at each wavevector.", "The phonons' mesh has 1,331 wavevectors, and a listed mode's share of the heat is that of all its equivalent wavevectors together. The modes nearest Γ also stand for the longer waves that the mesh misses, so their shares, and those of the lowest frequencies, depend on the mesh.", "Tunnelling between branches is in the conductivity, and is left out of the shares of the heat and of the medians. Tunnelling isn't calculated again for any figure in grains, with one isotope or without four-phonon scattering.", "The grains' walls are taken to scatter every phonon.", "Wavevectors q are in the reciprocal axes of the conventional cell."], "structure": {"cell": {"a": 5.469}, "sites": [["Ge", "1a", 0, 0, 0], ["Si", "3c", 0, 0.5, 0.5], ["Si", "4e", 0.2525, 0.2525, 0.2525]], "relaxed_in": "r²SCAN", "starting_structure": "a calculated one from the Materials Project"}, "values": {"conductivity_W_per_m_K": 30, "isotopically_pure_conductivity_W_per_m_K": 32, "conductivity_in_100_nm_grains_W_per_m_K": 14, "lattice_thermal_diffusivity_mm2_per_s": 16, "isochoric_heat_capacity_MJ_per_m3_K": 1.91, "heat_carriers": {"median_free_path_nm": 140, "median_speed_km_per_s": 4.0, "median_lifetime_ps": 30, "percent_of_heat_capacity_that_carries_half_the_heat": 1.1}, "frequency_below_which_heat_is_carried_cm-1": {"50%": 81, "90%": 209}, "percent_of_heat_by_frequency_cm-1": {"0 to 50": 28, "50 to 100": 33, "100 to 150": 16, "150 to 200": 11, "200 to 250": 5, "250 to 300": 4, "over 300": 3}, "percent_of_heat_by_branch": {"1": 32, "2": 21, "3": 19, "4": 2, "5": 3, "6": 4, "7 to 24": 20}, "modes_that_carry_the_most_heat": [{"branch": 1, "at": "q = (1/11, 1/11, 0)", "equivalent_wavevectors": 12, "frequency_cm-1": 32, "speed_km_per_s": 4.0, "lifetime_ps": 450, "percent_of_heat": 8.9}, {"branch": 3, "at": "q = (1/11, 0, 0)", "equivalent_wavevectors": 6, "frequency_cm-1": 42, "speed_km_per_s": 7.5, "lifetime_ps": 210, "percent_of_heat": 8.2}, {"branch": 1, "at": "q = (2/11, 1/11, 0)", "equivalent_wavevectors": 24, "frequency_cm-1": 54, "speed_km_per_s": 4.5, "lifetime_ps": 84, "percent_of_heat": 3.2}, {"branch": 2, "at": "q = (1/11, 1/11, 0)", "equivalent_wavevectors": 12, "frequency_cm-1": 41, "speed_km_per_s": 5.2, "lifetime_ps": 84, "percent_of_heat": 2.7}, {"branch": 1, "at": "q = (2/11, 1/11, 1/11)", "equivalent_wavevectors": 24, "frequency_cm-1": 59, "speed_km_per_s": 4.4, "lifetime_ps": 76, "percent_of_heat": 2.6}, {"branch": 3, "at": "q = (1/11, 1/11, 0)", "equivalent_wavevectors": 12, "frequency_cm-1": 64, "speed_km_per_s": 7.6, "lifetime_ps": 37, "percent_of_heat": 2.6}, {"branch": 1, "at": "q = (1/11, 0, 0)", "equivalent_wavevectors": 6, "frequency_cm-1": 29, "speed_km_per_s": 5.1, "lifetime_ps": 140, "percent_of_heat": 2.5}, {"branch": 2, "at": "q = (1/11, 0, 0)", "equivalent_wavevectors": 6, "frequency_cm-1": 29, "speed_km_per_s": 5.1, "lifetime_ps": 140, "percent_of_heat": 2.5}], "heat_capacity_weighted_anharmonic_linewidth_percent_of_frequency": 0.71, "cubic_forces_at_classical_thermal_displacements_percent_of_harmonic": 19, "four_phonon_percent_of_heat_carrying_phonons_scattering": 11, "tunnelling_percent_of_conductivity": 1}, "ground_state": {"method": "r²SCAN", "program": "dft", "energy_above_hull_meV_per_atom": 4, "magnetic_order": "none"}, "notes_on_the_results": {"notes": ["The conductivity would be 12% higher without four-phonon scattering, and 2% lower in the relaxation-time approximation.", "Our own correction for the longest sound waves, which phono3py's mesh samples poorly, gives 12% of the conductivity.", "A separate calculation of its harmonic spectrum, by frozen waves, found no imaginary mode at its own wavevectors.", "The remaining notes are on the crystal's structure and ground state.", "At its size, the gap in r²SCAN is typically 20 to 40% too narrow, by our tests, and can be under half the real one."]}, "run_times": {"this_property": ["Drawing of randomly displaced supercells: 1 s on 4 vCPUs (Intel Xeon).", "r²SCAN single point, 35 runs: from 5 s (40 atoms, 12 k-points) to 16 s (40 atoms, 9 k-points) on 16 vCPUs, summing to 4.8 min.", "r²SCAN single point, 47 runs: from 7 s (24 atoms, 18 k-points) to 38 s (32 atoms, 12 k-points) on 4 vCPUs, summing to 12 min.", "r²SCAN DFPT permittivity and Born charges with their ground state (8 atoms, 256 k-points, 256-point k-mesh for the density and further k-points of its own for the field's response): 35 s on 16 vCPUs (Intel Xeon).", "phono3py and FourPhonon, phonon Boltzmann transport with three-phonon scattering and randomly sampled four-phonon processes, after a fit of force constants to given forces (8 atoms, 1,331 three-phonon q-points): 65 s on 16 vCPUs (Intel Xeon).", "Together these used 2.6 vCPU-hours."]}}